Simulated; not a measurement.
{"film": "amorphous In–Hf–Zn oxide (In:Hf:Zn = 3:1:2)", "defect": "one H in an oxygen vacancy", "series": "Single H atoms in oxygen vacancies in amorphous In–Hf–Zn oxide (In:Hf:Zn = 3:1:2), from site to site", "method": "Plane-wave PAW DFT in our DFT code, at the one k-point (¼, ¼, ¼) and at the film's own fixed lattice. r²SCAN found the structures, with the middle of a smooth cutoff at 330 eV in the searches and then at 540 eV. HSE06, DD-PBE0 and HISS are single points at those structures, at 510 eV. DD-PBE0 has 1/ε∞ = 0.251 of exact exchange, by the film's calculated ε∞, and HISS is a double range-separated hybrid. An even number of electrons was relaxed without spin, and then tested for a lower magnetic state in r²SCAN, but in the hybrids only at saddles with a narrow gap. \"HSE06, relaxed\" is no single point, but has each structure converged again in HSE06. At each charge DFT relaxed starting structures about the site, and for a full shell that stayed there a learned potential proposed more. The lowest form at the site was taken, which needn't be the lowest in the cell. Where hops were searched, it then settled, step by step, into any lower minimum that it reaches with its electrons kept, either over less than 0.2 eV or, if that minimum is no hop away, by a way no higher than its lowest hop. Values are for the settled form unless they say otherwise. Only forms with the H on metal were searched, and a hydroxyl beside trapped electrons may lie lower, as one did by 1.1 eV in r²SCAN in a cell of amorphous SnO₂. Further electrons count as the defect's if a metal within 4.2 Å of the H has a good share of them, so their trap may be a new bond beside it. Some starts at −1 moved metals, an O or the H by 1 to 3 Å to make room for one, and how fast such a form arises is unknown. The learned potential followed up only the first round of those starts, and only where that gave a new or lower form. A formation energy has the Fermi level at the conduction edge, counts O from ½O₂ and H from ½H₂ at rest, and has Kumagai and Oba's correction for a charge's images. A level (q/q′) is the Fermi level at which those charges tie. Levels are counted from the same method's conduction edge in the perfect cell, with its atoms at rest, so a negative one is in the gap and a positive one in the band. That edge is at Γ, from a 2×2×2 mesh. Electrons that spread over more than a quarter of the atoms are the band's, and give no value. Atoms' shares and charges, lengths and harmonic wavenumbers are r²SCAN's. A free energy adds the ideal gas and three modes for each atom that comes or goes, and no other change in the film's vibrations or edges. To see whether the glass itself had relaxed, each full shell's form was undone, with any missing O put back in the best of up to 25 holes. A form one hop away wasn't, and may include such a gain. It's the end of one of the lowest few hops, and others may end lower. A metal counts as bonded to O and to H within 2.65 and 2.45 Å for In, 2.75 and 2.45 Å for Hf and 2.5 and 2.25 Å for Zn. A bond to O is broken or made if it passes that by 0.15 Å on both sides. Coordinates are in Å from the O, the vacant site, the H or the middle of two H.", "film's_making": "The film is modelled by 6 cubic and periodic cells of 145 atoms, with no surface and no hydrogen of their own. They're fully oxidised (In at +3, Hf at +4, Zn at +2), so no cation dopes them, and they have no carriers. A learned potential cooled each from a melt, at 30 K/ps from 1,900 to 700 K, at no pressure. Its cations began mixed at random, and cells so small can't show whether they would separate. 1 more of this film's cells was dropped for beginning to crystallise. r²SCAN relaxed the cells to zero pressure, though a cube keeps a shear stress, mostly of 1 to 2 GPa, and aged them: it put a vacancy (neutral, and +2) or a proton at each O, or a hydride beside each metal atom, relaxed, undid that and relaxed again, and kept forms that were over 0.04 eV lower with no O–O or metal–metal bond. A wider search can still find lower ones. A sputtered or ALD film isn't made so, and its structure may differ.", "known_errors": "A random sample of defects was repeated, across some tens of amorphous oxides of In or Sn with various other cations. At the same structures, 34 r²SCAN levels differed in VASP by 0.03 eV, and 70 formation energies by 0.05 (root mean squares; 2 and 4% of the gap). From each method's conduction edge, 136 levels lay on average 0.53 eV higher in r²SCAN than in the RPA with G₀W₀'s edge, and 0.38 higher in HSE06 (20 and 14% of G₀W₀'s gap). DD-PBE0's and HISS's differed from the RPA's by 2 and 4% of it (root mean squares), though their gaps are 19 and 23% wider. None of those was a one-electron level, or that of a hydroxyl's own search. The following tests are of the same methods in amorphous In–Ga–Zn oxides, and not in this film. At 34 sites r²SCAN's search was repeated with twice the effort and another seed. Of their 60 forms, 49 kept their energy within 0.05 eV. Seven came out lower, by up to 0.4 eV (about 30% of r²SCAN's gap), and four higher, by up to 0.75. Forms in five compositions were relaxed again in cells eight times as large, in r²SCAN at the lower cutoff and with no new search. Some bare vacancies then gave their electrons to the band, and fell by 0.4 to 1.5 eV (30% of r²SCAN's gap or more), so the small cell can hold forms that a film wouldn't. They were all three neutral ones whose filled level lay within 0.3 eV of the conduction edge, three of 13 from there to 0.7, and seven of nine at +1 within 0.6, but none of 13 deeper forms. With electrons kept at the defect, 39 levels moved by 0.05 eV (root mean square; 4% of that gap), and 81 formation energies by 0.06, but 20 others, in which more than five atoms move over 0.5 Å, by 0.18 (15%). Those tests were made before starts that rearrange the film were added at −1. With about twice the starts, that form's energy then stayed within 0.05 eV at 11 of 16 sites, fell at two, by up to 0.7 eV (about half of r²SCAN's gap), and rose at three, by up to 0.5. In cells eight times as large, 20 forms with two electrons trapped beside one H were relaxed again too. Five of the nine whose filled level lay over r²SCAN's conduction edge or within 0.3 eV of it gave them to the band, but none of 11 deeper ones. With their electrons kept, their levels moved by 0.05 eV (root mean square; 3% of r²SCAN's gap).", "lab_check": "Nothing that this method gives for defects in this film has been checked against measurements. Against six measured amorphous oxides with Sn or Mg, HSE06's gaps were on average 31% too narrow, and HISS's and DD-PBE0's 12 and 15% off (root mean squares). What follows is of the same method in oxides of In, Ga and Zn alone. We found no measured thermodynamic level or formation energy of this defect in an amorphous film, so those and their trends with composition are unchecked. In crystalline ZnO, r²SCAN makes H on an O site a shallow donor, as is observed. Five of hydrogen's harmonic wavenumbers in crystalline ZnO and In₂O₃ were 5.3% from measured ones in r²SCAN (root mean square, with the stretches' anharmonicity taken out), which just misses our bar of 5%. This defect's two were 8% low and 5% high. HSE06's gap of amorphous InGaZnO₄ is 21% under measured ones, and DD-PBE0's and HISS's are 8 to 9% over.", "cell": {"atoms": "In30 Hf10 Zn20 O85", "side_Å": 12.21, "film's_density_g/cm³": 7.16}, "site": "cell 5, site 66 (In2Zn2), an O that was chosen at random, apart from its cell's others", "that_O_in_the_perfect_film": {"its_metals_(and_how_many_O_each_has)": "Zn at 1.93 Å (4 O), Zn at 1.98 Å (5 O), In at 2.10 Å (5 O), In at 2.12 Å (6 O)", "Bader_charge_e": -1.28, "electron's_potential_energy_over_the_mean_at_O_eV": -0.48, "atoms_within_3.5_Å_xyz": "O 0.00 0.00 0.00; Zn 0.75 1.78 0.13; Zn -1.31 -0.14 -1.49; In 1.90 -0.90 0.01; In -1.15 -0.64 1.66; O -2.26 -1.38 0.05; O 2.21 1.07 -1.02; O 1.19 -0.37 2.53; O -2.29 1.21 1.75; O -0.43 2.99 -0.81; O -2.92 1.13 -1.02; O 2.20 -1.45 -2.04; O -0.45 -2.43 2.26; O -1.17 -1.92 -2.51; O 2.17 2.26 1.43; O -1.11 0.89 -3.16"}, "cell's_gap_eV": {"r²SCAN": 1.5, "HSE06": 2.53, "DD-PBE0": 3.25, "HISS": 3.4, "HSE06, relaxed": 2.57}, "calculated_static_permittivity_in_the_correction": 17.2, "charges": [{"charge": "+1", "starting_structures": "28", "hydrogen_is": "H on metal", "hydrogen": [{"nearest_O_Å": 2.386, "its_metals": "Zn at 1.85 Å (4 O), In at 1.87 Å (4 O), In at 2.17 Å (5 O)", "Bader_charge_e": -0.47}], "from_the_chosen_site_Å": 0.45, "film's_change": {"furthest_move": "Zn by 1.98 Å", "move_over_0.5_Å": "2 Zn and 1 O", "bonds_broken": "4 Zn–O", "bonds_made": "3 Zn–O"}, "atoms_within_3.5_Å_xyz": "H 0.00 0.00 0.00; Zn -1.25 0.30 -1.33; In 1.81 -0.48 0.15; In -1.14 -0.29 1.83; O -2.20 -0.91 0.19; O 2.01 1.35 -0.89; O 0.96 0.44 2.62; O -1.12 -1.50 -2.34; O -1.67 1.79 1.92; O 2.23 -1.10 -1.88; O -0.32 -1.96 2.56; Zn 0.27 2.34 2.23; O 2.07 -2.45 0.86; O -2.87 1.54 -0.81; Zn -1.99 -2.55 -0.96; O -1.05 1.28 -2.99; O -0.36 3.37 -0.70", "H's_wavenumbers_cm⁻¹": [1458, 869, 599], "formation_energy_eV": {"r²SCAN": 3.68, "HSE06": 3.65, "DD-PBE0": 3.99, "HISS": 4.26, "HSE06, relaxed": 3.68}, "of_which_the_images'_correction_in_r²SCAN_eV": 0.06, "a_lower_form_one_hop_away": {"hop": "from H on metal to a hydroxyl", "barrier_in_r²SCAN_eV": 1.11, "formation_energy_eV": {"r²SCAN": 3.11, "HSE06": 3.04, "DD-PBE0": 3.37, "HISS": 3.8, "HSE06, relaxed": 3.03}}, "to_add_for_a_free_energy_eV": {"for its H, against 0.05 bar of H₂": {"100 °C": 0.3}, "note": "Those two gases can't be in equilibrium together. In H₂, water sets a far lower potential for O, which wasn't calculated."}}, {"charge": "0", "starting_structures": "10, of which 2 gave electrons to the conduction band", "hydrogen_is": "H on metal", "hydrogen": [{"nearest_O_Å": 2.298, "its_metals": "Zn at 1.57 Å (3 O), In at 1.92 Å (5 O)", "Bader_charge_e": -0.42}], "trapped_electrons": {"of_the_highest_filled_level": "In with 4 O has 32% (and gains 0.52 e)"}, "from_the_chosen_site_Å": 1.75, "film's_change": {"furthest_move": "O by 0.39 Å", "bonds_made": "1 In–O"}, "trapped_electrons'_Kohn–Sham_level_eV": {"r²SCAN": -0.21, "HSE06": -0.73, "DD-PBE0": -1.41, "HISS": -1.25, "HSE06, relaxed": -0.7}, "formation_energy_eV": {"r²SCAN": 4.54, "HSE06": 4.47, "DD-PBE0": 4.49, "HISS": 4.9, "HSE06, relaxed": 4.47}}, {"charge": "−1", "starting_structures": "70, of which 28 gave electrons to the conduction band, 4 went to another place or bonding and 1 trapped their charge elsewhere in the film", "hydrogen_is": "H on metal", "hydrogen": [{"nearest_O_Å": 2.39, "its_metals": "In at 1.76 Å (4 O)", "Bader_charge_e": -0.44}], "trapped_electrons": {"of_the_highest_filled_level": "Zn with 3 O has 23% (and gains 0.57 e), In with 5 O has 18% (and gains 0.62 e)", "closest_of_those_metals": "Zn–In at 2.61 Å, against 3.43 in the perfect film"}, "from_the_chosen_site_Å": 1.45, "film's_change": {"furthest_move": "Zn by 0.46 Å", "bonds_broken": "1 Zn–O", "bonds_made": "1 In–O"}, "atoms_within_3.5_Å_xyz": "H 0.00 0.00 0.00; In 1.67 0.33 0.45; Zn -1.60 1.21 -1.08; O -2.34 0.18 0.46; In -1.09 0.99 2.02; O -1.36 -0.62 -2.07; O 2.17 -0.18 -1.64; Zn -2.20 -1.53 -0.55; Zn 0.48 -0.91 -2.53; O 1.97 -1.64 1.20; O 1.67 2.30 -0.52; O -0.69 -0.92 2.79; Zn 0.25 2.90 0.86; O 0.81 -2.73 -1.22; O 1.13 0.83 3.10", "H's_wavenumbers_cm⁻¹": [1685, 708, 479], "trapped_electrons'_Kohn–Sham_level_eV": {"r²SCAN": -0.44, "HSE06": -1.0, "DD-PBE0": -1.68, "HISS": -1.5, "HSE06, relaxed": -1.04}, "formation_energy_eV": {"r²SCAN": 4.72, "HSE06": 4.36, "DD-PBE0": 4.04, "HISS": 4.46, "HSE06, relaxed": 4.32}, "of_which_the_images'_correction_in_r²SCAN_eV": 0.09, "to_add_for_a_free_energy_eV": {"for its H, against 0.05 bar of H₂": {"100 °C": 0.29}, "note": "Those two gases can't be in equilibrium together. In H₂, water sets a far lower potential for O, which wasn't calculated."}}], "level_(+1/−1)_from_the_conduction_edge_eV": {"r²SCAN": 0.52, "HSE06": 0.35, "DD-PBE0": 0.03, "HISS": 0.1, "HSE06, relaxed": 0.32}, "that_level_with_the_lower_forms_one_hop_away_eV": {"r²SCAN": 0.81, "HSE06": 0.66, "DD-PBE0": 0.34, "HISS": 0.33, "HSE06, relaxed": 0.64}, "stable_charge_at_the_conduction_edge,_before_any_hop": {"r²SCAN": "+1", "HSE06": "+1", "DD-PBE0": "+1", "HISS": "+1", "HSE06, relaxed": "+1"}, "those_methods_agree_on_it": true, "formation_energy_of_this_site's_vacancy_with_no_H,_before_any_settling_elsewhere,_by_charge_eV": {"+2": {"r²SCAN": 3.49, "HSE06": 3.59, "DD-PBE0": 4.26, "HISS": 4.55, "HSE06, relaxed": 3.62}, "0": {"r²SCAN": 3.73, "HSE06": 3.52, "DD-PBE0": 3.54, "HISS": 3.97, "HSE06, relaxed": 3.52}}, "energy_of_filling_it_from_H₂,_for_each_H,_with_electrons_at_the_conduction_edge_eV": {"from charge 0 to +1": {"r²SCAN": -0.05, "HSE06": 0.13, "DD-PBE0": 0.45, "HISS": 0.29, "HSE06, relaxed": 0.16}, "from charge +2 to +1": {"r²SCAN": 0.19, "HSE06": 0.06, "DD-PBE0": -0.27, "HISS": -0.29, "HSE06, relaxed": 0.06}}, "notes": ["At charge +1, the film doesn't go back once the defect is undone, but in r²SCAN stays 0.48 eV over where it began.", "At charge 0, in r²SCAN, the highest filled level lies over the conduction edge or within 0.6 eV of it, so in a larger cell the band may take its electrons.", "At charge −1, a start in which the vacancy or its H went to another place or bonding lay 0.8 eV lower in the search."], "note_on_the_runs": "A run of rough relaxations has up to four, with the time of all and the steps of the longest.", "run_times": ["rough r²SCAN relaxations of a search, in our DFT code, 47 runs (145 atoms): 70 to 2,419 s each on 4 vCPUs (AMD EPYC, Intel Xeon).", "relaxations with a learned potential, and not DFT, 2 runs (145 atoms): 4 to 6 s each on one shared H100.", "r²SCAN relaxation and single point, in our DFT code, 5 runs (145 atoms): 226 to 819 s each on 8 vCPUs (AMD EPYC, Intel Xeon).", "single points in HSE06, DD-PBE0, HISS, with the search for lower states, in our DFT code, 4 runs (145 atoms): 48 to 104 s each on one H100.", "HSE06 relaxation and single point, in our DFT code, 4 runs (145 atoms): 22 to 59 s each on one H100.", "r²SCAN force constants by finite differences, in our DFT code, 3 runs (145 atoms): 152 to 361 s each on 8 vCPUs (AMD EPYC, Intel Xeon).", "the molecule O₂ in each method, in our DFT code (2 atoms): 559 s on 8 vCPUs (Intel Xeon).", "the molecule H₂ in each method, in our DFT code (2 atoms): 128 s on 8 vCPUs (AMD EPYC).", "single points in r²SCAN, HSE06, DD-PBE0, HISS, with the search for lower states, in our DFT code (145 atoms): 112 s on one H100.", "single points in HSE06, with the search for lower states, in our DFT code (145 atoms): 43 s on one H100."]}